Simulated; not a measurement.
{"step": "COH* → CO* + H*", "face": "γ-TiAl(110)", "about": "Part of a network of reactions for the thermal atomic layer deposition of TiAl on itself. The slab was cut from the crystal at rev-vdW-DF2's lattice (a = 2.808, c = 4.064 Å), and is 8.4 Å thick, with its lowest 57% of atoms held and Al outermost. Its indices are those of the usual four-atom cell, whose a is √2 times that one. In rev-vdW-DF2 it had the lowest surface energy, by only 1 to 3%, of 8 endings of 5 low-index faces that aren't polar, each in its smallest cell, at chemical potentials midway between those of the film's equilibria with its two neighbouring solids. In rev-vdW-DF2's tests of this slab with Cl, CO and an adatom, a finer k-mesh than the energies' moved an energy of adsorption by up to 0.02 eV (1.3%), a wider cell (where the site was the same) by 0.02 eV (1.4%), and more held layers by 0.09 eV (6.0%), where the percentages are of those energies' mean size. The film is taken to be this form of the crystal, though it may grow in another, or be amorphous. The clean slab has no moment in rev-vdW-DF2, but r²SCAN+rVV10 has a magnetic state that is 5 meV an atom lower, which isn't used.", "method": "Plane-wave PAW DFT in our DFT code. rev-vdW-DF2 made the structures and vibrations, from starts that learned potentials proposed, and r²SCAN+rVV10, optB88-vdW and RPBE are single points on those structures. optB88-vdW is close kin to rev-vdW-DF2, so their agreement shows little, and RPBE has no dispersion, so it binds large fragments too weakly. A star marks what is adsorbed. Each fragment is alone in its cell on a clean face, where a film that grows is crowded and rough. Energies are electronic, with no zero-point energy unless they say so. The slab is Al48Ti36, with its lowest 48 atoms held, in a cell of 1.37 nm² by 22.5 Å, with a dipole correction. Its k-mesh is 2×2 shifted for structures and 3×3 for energies, which are extrapolated from a Gaussian smearing of 0.2 eV. Each energy had a search for lower electronic states. rev-vdW-DF2's also tested for a magnet, and the other methods have spin only where it found one. Wavenumbers are with the slab held still, so by the reduced mass the stretch of a bond to one of its atoms is too low, by up to about half where that atom is much the lighter. Reactants and products are each at their lowest found, and apart, from runs that aren't among those timed here. Atoms count as bonded within 1.22 times the sum of their covalent radii plus 0.1 Å, and hollows of different stacking aren't told apart.", "search": "The learned potential PET-MAD began 18 scans and 40 guesses with the bonds half made, and refined the lowest, which it also tried at 24 other places. Another learned potential climbed from 32 copies of the lowest tops. DFT tried 4 of the lowest paths, and a lower one may exist. Moves between sites and conformers are taken to be faster than the step. One calculator jumped between all these structures, which is the likely cause of any warning on its trajectory's energy.", "known_errors": ["Against 15 barriers of small molecules on Ru, Rh, Ir and NiAl, derived from measurements (three are those of functionals that match molecular beams, one of them RPBE), the mean absolute error was 0.41 eV (46% of the mean size) in rev-vdW-DF2, 0.50 (55%) in r²SCAN+rVV10, 0.35 (39%) in optB88-vdW and 0.16 (18%) in RPBE. On average rev-vdW-DF2 put the 7 from the gas 0.56 eV (77%) too low, the 5 splittings on the surface 0.29 eV (31%) too low and the 3 recombinations 0.28 eV (22%) too high. In rev-vdW-DF2, 29 differences between them of over 0.2 eV (0.87 on average) were 58% off, and 86% had the right sign. So rev-vdW-DF2 missed our pass mark (0.2 eV and 25%, with differences under 50% off and 85% right in sign). RPBE met it. Trends between faces are barely tested. No measured case had a halogen, a precursor or a large ligand, or was on Mo or a silicide.", "A random 162 steps were searched again on PET-MAD alone, about three times as hard and from another seed. In rev-vdW-DF2 its top was over 0.1 eV lower (about 14% of a typical barrier) in 24, and that much higher in 11. Only 10 of the lower ones were converged saddles that lead to the products, and those were at most 0.5 eV lower.", "As a test of the program alone, VASP made r²SCAN+rVV10 single points on the same structures for 1099 steps of smaller fragments without spin. Its barriers differed from our DFT code's by a mean 0.004 eV (0.6% of their mean size), and by at most 0.03."], "outcome": "The top is a saddle that was converged on DFT's forces, with a negative curvature along its mode. DFT relaxations from its two sides gave the structures before and after it. Those could stop at 0.05 eV/Å, so either may be a shelf and no true minimum.", "top_above_the_reactants_eV": {"rev-vdW-DF2": 0.7, "r²SCAN+rVV10": 0.79, "optB88-vdW": 0.73, "RPBE": 0.81, "range": "0.11 eV, 15% of their mean size (0.09 eV without RPBE)"}, "reaction_energy_eV": {"rev-vdW-DF2": -0.92, "r²SCAN+rVV10": -0.92, "optB88-vdW": -0.94, "RPBE": -0.78, "range": "0.16 eV, 18% of their mean size (0.02 eV without RPBE)", "signs": "agree"}, "rates": {"about": "By transition-state theory, at kT/h over the highest in free energy of the top and the two sides, with no tunnelling, diffusion or count of equivalent paths. Where two fragments meet, a constant is per site, and is to be multiplied by both coverages. The adsorbate's atoms vibrate harmonically on a rigid slab, with imaginary modes and those under 50 cm⁻¹ raised to that, which understates the entropy of what is loosely bound.", "°C": [200, 300, 400], "forward": {"rev-vdW-DF2_zero_point_change_to_the_top_eV": -0.19, "rev-vdW-DF2_prefactor_over_the_top_at_300_°C_per_s": "7.4e+12", "log10_rate_constant_per_s": {"rev-vdW-DF2": [7.3, 8.3, 9.1], "r²SCAN+rVV10": [6.4, 7.6, 8.4], "optB88-vdW": [7.1, 8.1, 8.9], "RPBE": [6.2, 7.4, 8.3], "range": [1.1, 0.9, 0.8], "range_without_RPBE": [0.9, 0.7, 0.7]}}, "backward": {"rev-vdW-DF2_zero_point_change_to_the_top_eV": -0.08, "rev-vdW-DF2_prefactor_over_the_top_at_300_°C_per_s": "8.2e+12", "log10_rate_constant_per_s": {"rev-vdW-DF2": [-3.6, -0.7, 1.4], "r²SCAN+rVV10": [-4.6, -1.5, 0.7], "optB88-vdW": [-4.1, -1.1, 1.0], "RPBE": [-3.2, -0.4, 1.7], "range": [1.4, 1.1, 1.0], "range_without_RPBE": [1.0, 0.8, 0.7]}}}, "in_rev-vdW-DF2": {"apart": {"COH*": "C to 2 Al and 2 Ti; O to 1 Al", "CO*": "C to 2 Al and 2 Ti; O to 1 Al", "H*": "H to 1 Al and 2 Ti"}, "along_the_path": {"before": {"eV_against_the_top_on_the_structures_mesh": -0.72, "parting_O2–H3_Å": 0.98, "bonded": "C to 2 Al and 2 Ti; O to 1 Al"}, "top": {"eV_against_the_top_on_the_structures_mesh": 0.0, "parting_O2–H3_Å": 1.32, "bonded": "C to 2 Al and 2 Ti; O to 1 Al; H to 1 Al"}, "after": {"eV_against_the_top_on_the_structures_mesh": -1.62, "parting_O2–H3_Å": 2.86, "bonded": "C to 2 Al and 2 Ti; O to 1 Al; H to 1 Al and 2 Ti"}}, "at_the_top": {"bonds_to_the_slab_Å": {"C1–Ti(s)": [1.97, 2.24], "C1–Al(s)": [2.12, 2.19], "O2–Al(s)": [1.97], "H3–Al(s)": [1.99]}, "own_bonds_Å": {"C1–O2": 1.4}, "bader_charge_e": -2.27, "bader_charges_e": {"C1": -1.02, "O2": -1.14, "H3": -0.1}, "work_function_eV": {"clean": 4.29, "with_it": 4.31}, "d_band_centre_of_the_bonded_atoms_when_clean_eV": 1.13, "largest_move_of_a_slab_atom_Å": 0.23, "wavenumbers_cm-1": "1422i 166 301 369 394 461 743 926 1098", "structure_Å": "C1 0.00 0.00 0.27; O2 -0.69 0.65 1.30; H3 -0.77 1.89 0.87; Ti(s) -0.03 -1.24 -1.26; Ti(s) -0.03 1.58 -1.32; Al(s) 2.11 0.14 0.07; Al(s) -2.18 0.07 0.16; Al(s) -2.13 3.03 -0.03"}}, "run_times": ["a search for a fragment's poses with the learned potential PET-MAD (87 atoms): 353 s on 16 vCPUs (Intel Xeon).", "a search for a step's saddles with the learned potential PET-MAD (87 atoms): 1,138 s on 16 vCPUs (AMD EPYC).", "rev-vdW-DF2 search for a saddle and its ends in our DFT code, with the learned potential PET-MAD choosing the steps, 2 runs (87 atoms): 312 to 1,114 s each on 16 vCPUs (AMD EPYC, Intel Xeon).", "rev-vdW-DF2 relaxation of a slab in our DFT code (84 atoms): 24 s on 16 vCPUs (AMD EPYC).", "rev-vdW-DF2 single point on a slab in our DFT code, with a search for lower electronic states, 3 runs (84 to 87 atoms): 16 to 723 s each on 16 vCPUs (AMD EPYC, Intel Xeon).", "r²SCAN+rVV10 single point on a slab in our DFT code, with a search for lower electronic states, 2 runs (84 to 87 atoms): 80 to 192 s each on 16 vCPUs (AMD EPYC, Intel Xeon).", "optB88-vdW single point on a slab in our DFT code, with a search for lower electronic states, 2 runs (84 to 87 atoms): 35 to 39 s each on 16 vCPUs (AMD EPYC).", "RPBE single point on a slab in our DFT code, with a search for lower electronic states, 2 runs (84 to 87 atoms): 23 to 53 s each on 16 vCPUs (AMD EPYC).", "searches for saddles and their ends with a learned potential, and not DFT (87 atoms): 19 s on one shared H100.", "rev-vdW-DF2 force constants of an adsorbate by finite differences in our DFT code (87 atoms): 234 s on 16 vCPUs (AMD EPYC)."]}